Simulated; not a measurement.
{"formula": "Sr2YNi2GaO7", "space_group": "Ima2", "property": "electric field gradients and quadrupole couplings", "method": {"name": "r²SCAN+U (U = 2.4 eV on Ni)", "program": "our DFT code", "known_error": "In our tests on 74 crystals, none a known magnet or with a U, 83 quadrupole couplings lay typically 10% from the measured ones, but small ones can be far off, and in four salts with nearly degenerate d orbitals Fe's Mössbauer splittings were mostly 1.6 to 3 times too large."}, "notes": ["The gradients are for atoms at rest. Vzz is the tensor's principal value of largest size. A coupling is the size of eQVzz/h, for the isotope's tabulated quadrupole moment Q (Stone, IAEA, INDC(NDS)-0833, 2021). A site's number counts its element's sites in the structure's order.", "The gradient at Ni is less sure than the known error says. In our repeats of gradients over 0.3 × 10²¹ V/m² that passed our other checks, our DFT code's and VASP's sizes differed by over a quarter at 17 of 48 sites of Ni and 12 of 44 of Ir, against 4% of all others.", "The gradients are those of the magnetic state, whose order, uneven filling of the orbitals or slight distortion can give a site a gradient or an asymmetry that the structure's symmetry forbids. Where it makes a site's atoms differ, the largest is given. An NQR line leaves out the hyperfine field of that order, which would split it.", "The remaining notes are on the crystal's structure and ground state.", "In our tests on oxides of divalent Mn or Ni, the gap in r²SCAN with a U was mostly too narrow, by up to 1.8 eV.", "r²SCAN+U can choose the wrong magnetic order, or give one to a crystal that really has none."], "structure": {"cell": {"a": 22.083, "b": 5.6, "c": 5.491}, "sites": [["Sr", "8c", 0.1491, 0.0169, 0], ["Y", "4a", 0, 0, -0.0008], ["Ni", "8c", 0.0817, 0.5005, 0.0039], ["Ga", "4b", 0.25, 0.5736, 0.9658], ["O", "4b", 0.25, 0.631, 0.6278], ["O", "8c", 0.0631, 0.2335, 0.2385], ["O", "8c", 0.0682, 0.7666, 0.7716], ["O", "8c", 0.1753, 0.0515, 0.5304]], "relaxed_in": "r²SCAN+U (U = 2.4 eV on Ni)", "starting_structure": "a calculated one from the Materials Project"}, "values": {"sites": {"Sr": {"Vzz_1e21_V_per_m2": -3.86, "asymmetry": 0.75, "isotope": "87Sr", "quadrupole_coupling_size_MHz": 28.5, "highest_NQR_line_MHz": 4.52}, "Y": {"Vzz_1e21_V_per_m2": -3.16, "asymmetry": 0.06}, "Ni": {"Vzz_1e21_V_per_m2": 12.6, "asymmetry": 0.06, "isotope": "61Ni", "quadrupole_coupling_size_MHz": 49.2, "highest_NQR_line_MHz": 24.6}, "Ga": {"Vzz_1e21_V_per_m2": -8.19, "asymmetry": 0.3, "Vzz_axis": "along a", "isotope": "69Ga", "quadrupole_coupling_size_MHz": 33.9, "highest_NQR_line_MHz": 17.2}, "O1": {"Vzz_1e21_V_per_m2": 7.36, "asymmetry": 0.74, "isotope": "17O", "quadrupole_coupling_size_MHz": 4.56, "highest_NQR_line_MHz": 1.26}, "O2": {"Vzz_1e21_V_per_m2": 5.29, "asymmetry": 0.39, "isotope": "17O", "quadrupole_coupling_size_MHz": 3.28, "highest_NQR_line_MHz": 0.956}, "O3": {"Vzz_1e21_V_per_m2": 5.14, "asymmetry": 0.54, "isotope": "17O", "quadrupole_coupling_size_MHz": 3.18, "highest_NQR_line_MHz": 0.908}, "O4": {"Vzz_1e21_V_per_m2": 8.33, "asymmetry": 0.22, "isotope": "17O", "quadrupole_coupling_size_MHz": 5.16, "highest_NQR_line_MHz": 1.53}}}, "ground_state": {"method": "r²SCAN+U", "program": "our DFT code", "energy_above_hull_meV_per_atom": 51, "magnetic_order": "antiferromagnetic"}, "notes_on_the_results": {"notes": ["By Löwdin's projections, Ga's p orbital along the axis of Vzz holds 0.47 electrons, and the two across it 0.43 each on average. These counts move charge from anions to cations, so they compare only between sites with like neighbours, and to about 0.03 electron. In our tests an imbalance of under 0.2 electron followed the gradient poorly."]}, "run_times": {"this_property": ["Our DFT code, r²SCAN+U single point with electric field gradients (52 atoms, 64 k-points, spin-polarised): 5.1 min on 16 vCPUs (AMD EPYC).", "Our DFT code, r²SCAN+U single point (52 atoms, 64 k-points, spin-polarised): 5.4 min on 16 vCPUs (AMD EPYC).", "Together these used 2.8 vCPU-hours."]}}